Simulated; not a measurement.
{"formula": "C32H26CuN8O10", "space_group": "P-1", "property": "Bader charges", "method": {"name": "r²SCAN+rVV10, with Bader's analysis of the density", "program": "our DFT code", "known_error": "In our tests on over 100 crystals, our DFT code's and VASP's mean charges of an element differed by 0.01 e in the median, and by about 0.3 e at most, in perchlorates, where our DFT code's match a calculation with all the electrons."}, "notes": ["Sites are numbered by element in the order of the structure's list, and are given only where an element's atoms differ by 0.05 e or more.", "A Bader charge is not an oxidation state: in a salt it's usually smaller, and in an alloy it also counts how the atoms share the space.", "Our own script averages the atoms' charges, and gives any maximum of the density on a bond between two like atoms of a non-metal or metalloid to those atoms.", "The remaining notes are on the crystal's structure and ground state.", "r²SCAN binds monovalent Cu in oxides too weakly against divalent Cu and the metal, by about 0.1 eV for each Cu atom in our test against measurement. So it makes Cu₂O unstable against CuO and Cu, though the real one is stable.", "Without a U, the gap in r²SCAN+rVV10 of a compound with moments on an open d shell can be several times too narrow.", "r²SCAN+rVV10 can choose the wrong magnetic order, or give one to a crystal that really has none."], "caution": "The crystal's structure or ground state is in some doubt; see the notes after the results.", "structure": {"cell": {"a": 7.876, "b": 10.017, "c": 11.179, "alpha": 107.95, "beta": 107.53, "gamma": 101.92}, "sites": [["Cu", "1a", 0, 0, 0], ["C", "2i", 0.0258, 0.7416, 0.7874], ["C", "2i", 0.0847, 0.1425, 0.8221], ["C", "2i", 0.1374, 0.6608, 0.4648], ["C", "2i", 0.2192, 0.3068, 0.0304], ["C", "2i", 0.234, 0.3805, 0.9473], ["C", "2i", 0.2926, 0.1848, 0.5598], ["C", "2i", 0.258, 0.8193, 0.5362], ["C", "2i", 0.2936, 0.8664, 0.9593], ["C", "2i", 0.3181, 0.7465, 0.8755], ["C", "2i", 0.3131, 0.0551, 0.5713], ["C", "2i", 0.367, 0.8235, 0.2622], ["C", "2i", 0.421, 0.1714, 0.3049], ["C", "2i", 0.4482, 0.3126, 0.6407], ["C", "2i", 0.3846, 0.692, 0.2721], ["C", "2i", 0.44, 0.891, 0.6318], ["C", "2i", 0.4782, 0.0462, 0.6568], ["O", "2i", -0.0307, 0.6303, 0.3884], ["O", "2i", 0.1786, 0.9172, 0.4998], ["O", "2i", 0.2122, 0.5651, 0.4848], ["O", "2i", 0.2649, 0.087, 0.2184], ["O", "2i", 0.466, 0.3156, 0.3433], ["N", "2i", 0.1106, 0.8619, 0.9035], ["N", "2i", 0.1247, 0.1582, 0.9506], ["N", "2i", 0.1476, 0.6698, 0.7675], ["N", "2i", 0.1484, 0.2743, 0.8163], ["H", "2i", -0.006, 0.9601, 0.2662], ["H", "2i", 0.1114, 0.5658, 0.6921], ["H", "2i", 0.1178, 0.2946, 0.7286], ["H", "2i", 0.1198, 0.2961, 0.282], ["H", "2i", 0.1626, 0.188, 0.4935], ["H", "2i", 0.2715, 0.3484, 0.1403], ["H", "2i", 0.2379, 0.8265, 0.1947], ["H", "2i", 0.2967, 0.4962, 0.9697], ["H", "2i", 0.2647, 0.5907, 0.2121], ["H", "2i", 0.393, 0.9539, 0.0548], ["H", "2i", 0.4399, 0.4172, 0.6348], ["H", "2i", 0.4396, 0.7109, 0.8832], ["H", "2i", 0.3941, 0.6288, 0.579]], "relaxed_in": "r²SCAN+rVV10", "starting_structure": "a measured one from the Crystallography Open Database"}, "values": {"mean_charges_e": {"Cu": 1.2, "C": 0.5, "O": -1.23, "N": -1.33, "H": 0.22}, "charges_of_unlike_sites_e": {"C1": 1.06, "C2": 1.1, "C3": 1.79, "C4": 0.41, "C5": 0.37, "C6": 0.01, "C7": 0.45, "C8": 0.43, "C9": 0.37, "C10": 0.41, "C11": -0.01, "C12": 1.71, "C13": -0.02, "C14": -0.04, "C15": 0.02, "C16": 0.0, "O1": -1.26, "O2": -1.15, "O3": -1.24, "O4": -1.26, "O5": -1.25, "N1": -1.3, "N2": -1.29, "N3": -1.37, "N4": -1.37, "H1": 0.14, "H2": 0.55, "H3": 0.55, "H4": 0.16, "H5": 0.09, "H6": 0.11, "H7": 0.09, "H8": 0.11, "H9": 0.05, "H10": 0.11, "H11": 0.08, "H12": 0.11, "H13": 0.66}, "mean_basin_volumes_Å3": {"Cu": 9.7, "C": 9.7, "O": 16.0, "N": 13.7, "H": 5.3}}, "ground_state": {"method": "r²SCAN+rVV10", "program": "our DFT code", "energy_above_hull_meV_per_atom": 222, "magnetic_order": "ferromagnetic", "kind_of_order_is_decided_in_this_method": false}, "notes_on_the_results": {"notes": ["The basins leave out 3% of the cell, where the density is under 0.001 electrons per bohr³.", "The remaining notes are on the crystal's structure and ground state.", "Its volume ends 5% smaller than in the measured structure from which it began. The calculation leaves out thermal and zero-point expansion.", "The magnetic order is undecided, since the lowest states are too close to rank with confidence. The spins lie 7.9 Å or more apart and hardly couple, so they would be paramagnetic at all but the lowest temperatures."]}, "run_times": {"this_property": ["Our DFT code, r²SCAN+rVV10 single point with Bader charges (77 atoms, 72 k-points, spin-polarised): 2.5 min on 16 vCPUs (AMD EPYC)."]}}